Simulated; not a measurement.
{"material": "amorphous SiO₂/largely crystalline HfO₂ with an oxide layer of 50% Bi and 50% Ge", "family": "dipole layers between amorphous silica and largely crystalline hafnia", "design": {"dopant": "Ge", "codopant": "Bi", "share": 50}, "added_cations_1e14_per_cm2": {"Bi": 3.63, "Ge": 3.63}, "method": "Learned potentials made this structure. NEP89 quenched the two films, and PET-MAD relaxed them, and then, with every mass set to 25 u, melted the middle of the stack at 5000 K, held it at 3200 K for 4.5 ps, cooled it to 1400 K in 9 ps and then to 100 K, and relaxed it. r²SCAN at 500 eV (PAW, Γ point, dipole correction) then relaxed it for up to 12 steps, towards 0.12 eV/Å. Atoms tagged 0 stayed where the potentials put them, and those tagged 2 moved as one body. The undoped stacks' and crystalline oxides' values were calculated beforehand in the DFT code, with the same PAW files. A threshold shift is the vacuum step of a blank, which is the same stack with a layer of HfO₂, less this stack's.", "check_against_measurements": "This method missed its check: for six elements, differences between mean shifts were 0.32 V off, where 0.25 was allowed and predicting no change gives 0.44. That supports a large change's direction, and not its size. The other quantities are unchecked. No measured shift was compared for Bi. No measured shift was compared for Ge.", "limits": "There is no silicon channel, gate metal or fixed charge, and the layer was put at the interface by hand. The potentials have no explicit long-range electrostatics. PET-MAD's energies favour large dipoles more than r²SCAN's do, so it probably exaggerates differences between layers. The slab's free faces can set its gap. The melt's height is fixed by an assumed volume for each oxide, which the added thickness mostly repeats.", "note": "This is one small glass. Its step scatters from glass to glass by 0.6 to 1.2 V, depending on the layer, so only the mean of many is a prediction. A state's shares are as the DFT code divides it among the atoms, and another division would give other shares.", "zero_of_the_shifts": "The blank only adds HfO₂ to HfO₂, which should shift nothing, yet its vacuum step lies 0.26 ± 0.05 V from that of the stack with no layer, for an unknown cause. So the zero of these shifts is unsure by about that much, and those from the blank were mostly more negative than the measured ones.", "threshold_shift_of_all_cells_V": {"mean": -0.493, "standard_error": 0.067, "cells": 128, "mean_from_the_stack_with_no_layer": -0.228}, "r2SCAN": {"vacuum_step_hafnia_less_silica_eV": -0.303, "slab_gap_eV": 3.052, "highest_filled_state_shares": {"Si": 0.0, "O": 0.94, "Hf": 0.05, "Bi": 0.01, "Ge": 0.0}, "lowest_empty_state_shares": {"Si": 0.01, "O": 0.44, "Hf": 0.03, "Bi": 0.45, "Ge": 0.07}, "threshold_shift_V": -1.116, "largest_force_left_eV_per_angstrom": 0.096, "dopants": {"Bi": {"effective_coordination_number": 3.6, "oxygen_bond_angstrom": 2.191, "share_of_its_oxygens_on_Si": 0.17, "share_of_its_oxygens_on_Hf": 0.58}, "Ge": {"effective_coordination_number": 3.97, "oxygen_bond_angstrom": 1.756, "share_of_its_oxygens_on_Si": 0.33, "share_of_its_oxygens_on_Hf": 0.47}}, "Si_O_Si_bridges": 44, "oxygens_on_one_Si": 8, "O_O_bonds": 0}, "structure_from_the_learned_potentials": {"cell_angstrom": [10.5, 10.5, 29.0], "elements": "Si O O Si Si Si Si O O Si Si O Si O O O O O O Si O O Si O O O O Si O Si O Si O O O O O O Si O O O Si O Si O Si Si O Si O Si Si O O Si O O O O O O O Si O Si O O O O O O O O O Hf Hf Hf O O O Hf O Hf O Hf O Hf Hf Hf O O O Hf O O Hf Hf O O Hf Hf O O O Hf O O Hf O O Hf O O O O O Hf Hf O O Hf O O Hf O O Hf Hf O O O O O O O O O O O Hf O O O Bi O O O O Ge Bi O Bi O O Ge O Bi O O O O O O Ge Ge", "tags": "0001100000110101011101100110010111110111010011111000110111100100101010101212122222122221221121121121212111221112112121221122122221112112112111221111111111111111111111", "positions_angstrom": [[0.76, 0.581, 5.708], [4.452, 4.374, 7.874], [8.65, 3.185, 6.597], [4.273, 3.486, 11.765], [9.405, 3.855, 10.339], [4.683, 7.5, 6.408], [5.706, 1.906, 5.801], [0.191, 9.733, 6.415], [2.17, 0.05, 5.056], [8.631, 1.666, 6.008], [6.1, 7.121, 10.354], [4.487, 7.168, 10.163], [9.533, 9.768, 7.558], [9.613, 5.267, 13.443], [4.379, 6.017, 5.795], [0.204, 4.326, 11.193], [1.183, 1.844, 6.634], [1.815, 0.439, 10.578], [8.143, 4.62, 10.968], [8.321, 0.945, 11.184], [5.341, 3.475, 5.536], [5.774, 10.038, 8.915], [6.885, 4.658, 11.961], [3.704, 10.429, 7.311], [3.813, 7.754, 7.764], [4.024, 10.001, 11.687], [2.202, 8.485, 9.649], [9.352, 4.511, 7.201], [2.787, 3.875, 5.897], [0.441, 5.167, 12.572], [4.206, 8.718, 5.417], [8.43, 5.02, 14.498], [0.052, 9.91, 8.829], [7.212, 4.499, 13.537], [8.32, 10.224, 10.048], [5.878, 3.472, 11.519], [7.197, 1.58, 5.258], [6.465, 8.594, 10.967], [3.177, 4.42, 8.943], [6.279, 6.141, 11.629], [8.646, 0.603, 7.251], [3.61, 4.125, 10.449], [1.56, 3.396, 6.845], [2.054, 3.38, 8.39], [3.206, 7.34, 9.164], [1.572, 4.377, 13.419], [0.313, 8.215, 12.604], [3.338, 0.793, 11.018], [1.355, 8.966, 13.578], [7.62, 7.162, 7.556], [9.89, 1.242, 5.015], [4.726, 0.668, 8.341], [6.697, 10.029, 10.223], [3.543, 2.059, 12.028], [8.622, 8.436, 7.553], [1.07, 9.596, 10.016], [7.023, 6.832, 9.062], [4.038, 1.31, 9.628], [0.786, 5.22, 16.387], [9.582, 4.357, 8.797], [0.354, 4.46, 6.566], [0.197, 8.996, 11.209], [4.675, 0.869, 5.081], [4.265, 4.461, 6.25], [6.642, 0.858, 11.2], [3.661, 10.243, 5.686], [2.497, 5.9, 8.996], [8.454, 5.859, 6.972], [0.859, 6.709, 12.277], [5.608, 1.663, 7.418], [9.092, 2.254, 10.63], [6.298, 7.531, 6.669], [8.813, 5.311, 18.065], [6.509, 1.6, 23.983], [8.788, 0.457, 12.682], [5.071, 1.599, 22.457], [6.139, 1.567, 18.866], [10.327, 5.095, 22.453], [6.183, 10.348, 22.17], [8.954, 5.094, 23.921], [3.658, 6.855, 21.978], [10.321, 1.599, 22.454], [10.09, 1.637, 20.328], [5.069, 8.601, 22.463], [3.656, 10.352, 21.974], [7.656, 10.348, 23.555], [8.916, 3.339, 21.97], [3.012, 6.631, 19.878], [7.659, 6.847, 23.555], [7.66, 3.344, 23.553], [2.022, 10.368, 18.215], [1.397, 6.783, 18.548], [3.698, 8.604, 23.935], [2.32, 6.456, 16.752], [9.476, 7.86, 17.869], [8.909, 6.849, 21.97], [3.381, 10.317, 19.815], [8.705, 10.374, 19.889], [1.257, 8.6, 23.982], [9.916, 5.142, 20.381], [2.406, 6.849, 23.559], [8.684, 3.557, 19.815], [6.192, 3.348, 22.162], [10.096, 8.58, 20.292], [1.626, 8.339, 16.504], [3.401, 3.369, 19.971], [0.943, 3.347, 22.162], [6.515, 5.095, 23.983], [0.769, 1.519, 18.635], [7.054, 7.105, 18.212], [9.952, 3.061, 18.15], [2.408, 3.347, 23.556], [4.768, 10.452, 18.295], [2.275, 8.611, 20.029], [0.936, 6.849, 22.169], [4.779, 8.646, 20.27], [0.934, 10.35, 22.168], [8.755, 6.783, 19.708], [2.404, 10.35, 23.559], [8.95, 8.599, 23.925], [8.527, 9.539, 15.34], [6.069, 8.807, 18.758], [3.699, 1.6, 23.931], [3.665, 3.346, 21.974], [8.065, 7.885, 16.493], [6.184, 6.85, 22.171], [1.263, 5.096, 23.982], [10.32, 8.6, 22.455], [5.076, 5.096, 22.458], [3.411, 4.325, 15.851], [7.586, 1.615, 20.23], [7.578, 8.637, 20.101], [8.906, 10.35, 21.968], [2.158, 4.81, 19.919], [4.817, 1.603, 20.371], [6.51, 8.598, 23.985], [2.29, 1.656, 19.979], [4.695, 5.067, 20.219], [1.257, 1.602, 23.984], [7.272, 10.444, 18.327], [0.78, 8.723, 18.563], [1.74, 2.486, 17.134], [3.703, 5.098, 23.927], [8.95, 1.594, 23.928], [5.73, 0.002, 15.618], [3.905, 6.645, 18.05], [4.211, 4.46, 13.063], [8.895, 3.938, 15.61], [9.247, 8.17, 13.107], [9.878, 4.432, 17.019], [4.562, 8.464, 12.98], [7.132, 3.178, 18.309], [1.974, 10.031, 15.319], [6.466, 9.434, 13.644], [7.373, 5.196, 20.088], [8.266, 9.527, 13.618], [10.021, 10.457, 18.328], [6.059, 5.112, 18.38], [6.136, 8.668, 16.581], [3.898, 1.415, 15.66], [3.034, 6.597, 14.723], [7.995, 6.387, 15.246], [4.0, 9.475, 14.769], [4.37, 2.958, 18.108], [3.362, 2.716, 16.641], [3.015, 4.946, 14.219]]}, "structure_after_r2SCAN": {"cell_angstrom": [10.5, 10.5, 29.0], "elements": "Si O O Si Si Si Si O O Si Si O Si O O O O O O Si O O Si O O O O Si O Si O Si O O O O O O Si O O O Si O Si O Si Si O Si O Si Si O O Si O O O O O O O Si O Si O O O O O O O O O Hf Hf Hf O O O Hf O Hf O Hf O Hf Hf Hf O O O Hf O O Hf Hf O O Hf Hf O O O Hf O O Hf O O Hf O O O O O Hf Hf O O Hf O O Hf O O Hf Hf O O O O O O O O O O O Hf O O O Bi O O O O Ge Bi O Bi O O Ge O Bi O O O O O O Ge Ge", "tags": "0001100000110101011101100110010111110111010011111000110111100100101010101212122222122221221121121121212111221112112121221122122221112112112111221111111111111111111111", "positions_angstrom": [[0.76, 0.581, 5.708], [4.452, 4.374, 7.874], [8.65, 3.185, 6.597], [4.131, 3.551, 11.789], [9.38, 3.836, 10.335], [4.683, 7.5, 6.408], [5.706, 1.906, 5.801], [0.191, 9.733, 6.415], [2.17, 0.05, 5.056], [8.631, 1.666, 6.008], [6.078, 7.146, 10.344], [4.463, 7.173, 10.153], [9.533, 9.768, 7.558], [9.409, 5.51, 13.264], [4.379, 6.017, 5.795], [0.128, 4.4, 11.204], [1.183, 1.844, 6.634], [1.793, 0.453, 10.551], [8.028, 4.473, 10.902], [8.352, 0.937, 11.175], [5.341, 3.475, 5.536], [5.766, 10.056, 8.934], [6.794, 4.624, 11.912], [3.704, 10.429, 7.311], [3.813, 7.754, 7.764], [4.062, 10.074, 11.614], [2.187, 8.496, 9.63], [9.352, 4.511, 7.201], [2.787, 3.875, 5.897], [0.322, 5.293, 12.56], [4.206, 8.718, 5.417], [8.262, 5.245, 14.366], [0.046, 9.942, 8.811], [7.102, 4.497, 13.489], [8.313, 10.205, 10.051], [5.727, 3.472, 11.56], [7.197, 1.58, 5.258], [6.446, 8.606, 10.967], [3.159, 4.442, 8.925], [6.264, 6.126, 11.573], [8.646, 0.603, 7.251], [3.54, 4.173, 10.435], [1.56, 3.396, 6.845], [2.054, 3.38, 8.39], [3.187, 7.348, 9.156], [1.366, 4.513, 13.525], [0.383, 8.315, 12.586], [3.308, 0.841, 10.983], [1.536, 9.109, 13.399], [7.62, 7.162, 7.556], [9.89, 1.242, 5.015], [4.726, 0.668, 8.341], [6.684, 10.05, 10.25], [3.411, 2.108, 12.006], [8.622, 8.436, 7.553], [1.058, 9.611, 9.996], [7.012, 6.853, 9.053], [4.017, 1.355, 9.594], [0.659, 5.634, 16.292], [9.582, 4.357, 8.797], [0.354, 4.46, 6.566], [0.15, 9.011, 11.158], [4.675, 0.869, 5.081], [4.265, 4.461, 6.25], [6.671, 0.91, 11.182], [3.661, 10.243, 5.686], [2.47, 5.918, 8.943], [8.454, 5.859, 6.972], [0.89, 6.788, 12.269], [5.608, 1.663, 7.418], [9.172, 2.216, 10.61], [6.298, 7.531, 6.669], [8.56, 6.056, 17.554], [6.196, 2.046, 23.902], [8.785, 0.47, 12.684], [4.758, 2.045, 22.376], [5.846, 1.987, 18.8], [10.013, 5.54, 22.372], [5.87, 10.794, 22.089], [8.64, 5.539, 23.84], [3.344, 7.3, 21.896], [10.008, 2.044, 22.373], [9.772, 2.11, 20.224], [4.755, 9.046, 22.381], [3.342, 10.798, 21.893], [7.343, 10.793, 23.474], [8.602, 3.784, 21.888], [2.765, 7.135, 19.792], [7.346, 7.292, 23.474], [7.346, 3.789, 23.472], [1.742, 10.821, 18.156], [1.162, 7.265, 18.422], [3.384, 9.05, 23.854], [2.126, 6.939, 16.656], [9.16, 8.408, 17.907], [8.596, 7.294, 21.889], [3.084, 10.77, 19.745], [8.415, 10.793, 19.796], [0.944, 9.045, 23.901], [9.597, 5.58, 20.241], [2.093, 7.294, 23.478], [8.394, 3.888, 19.787], [5.879, 3.793, 22.08], [9.809, 9.057, 20.227], [1.453, 8.81, 16.376], [3.1, 3.824, 19.902], [0.629, 3.792, 22.081], [6.201, 5.541, 23.901], [0.483, 1.984, 18.522], [6.734, 7.461, 18.258], [9.733, 3.655, 18.132], [2.095, 3.792, 23.475], [4.494, 10.851, 18.277], [1.96, 9.071, 19.976], [0.622, 7.294, 22.088], [4.455, 9.015, 20.178], [0.62, 10.795, 22.087], [8.461, 7.222, 19.657], [2.091, 10.796, 23.478], [8.636, 9.044, 23.844], [8.39, 9.619, 15.372], [5.791, 9.223, 18.693], [3.386, 2.045, 23.85], [3.351, 3.791, 21.892], [7.849, 7.918, 16.521], [5.871, 7.295, 22.09], [0.949, 5.542, 23.901], [10.007, 9.045, 22.374], [4.762, 5.542, 22.377], [3.327, 4.542, 15.796], [7.26, 2.024, 20.195], [7.264, 9.087, 20.053], [8.592, 10.795, 21.887], [1.908, 5.308, 19.842], [4.508, 2.044, 20.3], [6.196, 9.044, 23.904], [1.975, 2.136, 19.877], [4.453, 5.494, 20.122], [0.944, 2.048, 23.902], [6.982, 10.887, 18.246], [0.498, 9.19, 18.49], [1.467, 2.81, 16.941], [3.39, 5.543, 23.846], [8.636, 2.039, 23.846], [5.731, 0.22, 15.46], [3.684, 7.114, 17.96], [3.995, 4.58, 13.028], [8.833, 4.236, 15.496], [9.376, 8.29, 13.219], [9.693, 4.912, 16.891], [4.43, 8.551, 13.0], [6.904, 3.579, 18.239], [1.926, 10.415, 15.108], [6.428, 9.49, 13.591], [7.146, 5.566, 19.902], [8.242, 9.553, 13.649], [9.741, 10.944, 18.244], [5.739, 5.489, 18.283], [5.97, 8.96, 16.536], [3.75, 1.612, 15.682], [2.926, 6.823, 14.641], [7.712, 6.628, 14.989], [3.942, 9.749, 14.664], [4.089, 3.307, 18.062], [3.143, 2.961, 16.578], [2.846, 5.142, 14.213]]}, "run_times": ["melt and quench of 2 cells with the learned potential PET-MAD, 64 runs (166 atoms): 2,166 to 7,622 s each on 4 vCPUs (AMD EPYC, Intel Xeon).", "r²SCAN relaxation, 128 runs (166 atoms): 136 to 1,329 s each on 16 vCPUs (AMD EPYC, Intel Xeon).", "HSE06 single point, 4 runs (166 atoms): 404 to 640 s each on 16 vCPUs (AMD EPYC, Intel Xeon)."]}